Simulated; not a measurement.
{"property": "capture of carriers at a defect's level", "host": "monoclinic HfO₂", "formula": "HfO2", "space_group": "P2_1/c", "defect": "C on a site of O next to Sn on a site of Hf", "symbol": "C_O–Sn_Hf", "level": "(0/-1)", "lies_on": "site 2 of O's 2 kinds (3 Hf at a mean 2.08 Å in the crystal)", "method": "Every value is calculated by DFT, and not measured, in our plane-wave PAW DFT code. Each is under its method's name: the screened hybrid HSE06; DD-r²SCAN, which is r²SCAN with a share of 1/ε∞ = 0.22 of unscreened exact exchange; the middle-range hybrid HISS; or plain r²SCAN, whose gap is too narrow. The cell has 144 sites, on r²SCAN's lattice, with one mean-value k-point and smooth cutoffs centred on 510 eV (HSE06 and HISS) and 540 eV (DD-r²SCAN and r²SCAN). Each charge's start came from a search of many sites, shapes and spins in r²SCAN and HSE06, on an earlier build. HSE06 relaxed those starts. To find two states that a downhill path joins, one charge's structure is then given the other charge and relaxed. Each method relaxed both states at those spins, and followed each along the line through the minima, with closed shells kept unpolarised. Lower electronic states were searched for at both minima's structures, and not at the other points. The points take a looser SCF tolerance than the default, which moved a test's energy by under 0.2 meV. Where the carrier leaves its orbital on the defect, the difference of the two curves is extended as a straight line. Levels have Kumagai and Oba's correction (Phys. Rev. B 89, 195205), and count from that method's own band edges. The ions beyond the cell are added, as a second vibration that a point charge displaces, to the relaxation energies, Huang–Rhys factors, light, barriers and cross-sections. Cross-sections follow Alkauskas, Yan and Van de Walle (Phys. Rev. B 90, 075202), on each method's anharmonic curves. All take HSE06's electron–phonon coupling with the bands within 26 meV of the edge, uncorrected for the cell's charge, and a point charge's Sommerfeld factor at HSE06's harmonic mean mass. That analysis is by our own code. There is no spin–orbit coupling, dispersion term, vibrational entropy or narrowing of the gap by vibrations.", "lab_check": {"result": "This kind missed most of the marks that were set before it was compared with measurements. Only its levels passed. The figures are HSE06's, mostly for Si, Ge and GaN, and no gate oxide or silicon nitride was checked.", "levels": "Passed in HSE06 and DD-r²SCAN, and missed in the other two. 55 of 57 were found, and missed by 0.13 eV on average (10% of the gap), and by up to 0.67. DD-r²SCAN's missed by 0.13, HISS's by 0.18 and r²SCAN's by 0.28. Differences within a host missed by 0.14 eV, which is 90% of their mean size, though those over 0.2 eV had the right sign in 93% of pairs. The only three in oxides (Ga₂O₃ and ZnO) were all about 0.4 eV too shallow (34 to 71% of their depth). HSE06's gaps of GaN and AlN are 8% too narrow, and the other hybrids' 5 to 16% too wide. Oxides' gaps may be further off.", "relaxation_energies": "Missed. 20 were too large by 0.17 eV on average (53% of the measured mean), as an offset and not a factor, and the other hybrids' were larger still. In GaN about 0.07 eV of that comes from how the measured ones are defined. Changes within a host were good to 28%, and those over 0.1 eV had the right sign in 96% of pairs. Ten phonon energies were 37% too low, largely as they leave out the ions beyond the cell.", "light": "Missed. All 16 energies were too low, by 0.45 eV on average (17%; DD-r²SCAN's missed by 12% and HISS's by 11%) and by up to 1.3 in ZnO, though changes over 0.2 eV within a host all had the right sign. Ten widths in GaN were within 11% on average, but their order was unreliable.", "cross_sections": "Missed badly. 30 of 44 got a value. The 16 that release under three times their relaxation energy were off by a median factor of 10, and by up to 10⁵. The other 14 were off by a median factor of about 6,000, and by up to 10¹⁰ or more, nearly all too low, as were all 7 at attractive centres.", "barriers": "Missed. The cross-sections' own had a value for only 11, which missed by 0.02 eV on average, or as much as their size. Of the 16 classical barriers on the curves, 8 were under 0.1 eV, and the rest were 0.12 to 2.3 eV. So a high barrier or a small cross-section here doesn't show that the real capture is slow."}, "known_error": "A random sample, of 69 levels of 25 defects, was repeated in HSE06 in a cell about twice as large, at one k-point. In gaps over 2 eV the levels moved by 0.3% of the gap on average, the relaxation energies by 1.5% of their mean and the barriers by 5% of theirs. In narrower gaps those were 1.3%, 7% and 27%, the last mostly in a few cases. Cross-sections typically moved under twofold, but at worst by over 10⁵ (in Ge). By the later, fuller set of those repeats, about one in nine distances between the minima, and one in seven Huang–Rhys factors, moved by 10% or more. Searching 26 crossings in all coordinates changed their barriers by about 20% of their mean, and lowered 5 by over 0.1 eV. In a small cell, VASP's HSE06 repeated 172 sums of the two relaxation energies to 0.3% of their mean in the wider gaps, and to 0.5% in the narrower. In one more it ended in another electronic state, and was 55% higher. A barrier that rests on an extended curve is rough. Searching 61 defects again, with three times the random moves, found a lower state at 7 of their 183 stable charges (4%).", "definitions": "Q is the mass-weighted distance along the straight line from the higher charge's minimum (x = 0) to the lower's (x = 1). A charge's relaxation energy is its energy at the other's structure above its own minimum. Its phonon energy is from the cell's curvature along Q about that minimum, and its Huang–Rhys factor counts the phonons in its relaxation. A barrier on the curves is the least classical energy at which the two states meet, with the carrier at its band's edge. Tunnelling or a crossing off the line can make a real activation energy far lower, and a repulsive centre's field adds to it. Marcus's is (released − λ)²/4λ, for the mean relaxation energy λ, where the two are within twofold. A capture is inverted if it releases more than the final charge's relaxation energy. Light's energies are vertical ones, between the level and that band's edge. They're given where they lie in the gap and both charges keep the carrier on the defect, and don't show that it glows. A width is at half height, for a Gaussian. It takes one vibration along the line for all those in the cell, and so is narrower than they would give wherever soft and stiff ones both take part. A cross-section is for direct capture by many phonons alone, into one final structure, and is the coefficient over √(3kT/m), with the density-of-states mass. It leaves out capture through excited or hydrogen-like states, other vibrations, Auger capture and light, so a real one can be far larger. The carrier is taken to be in its band, though many oxides trap holes by themselves. A host's atom between the sites, with an empty site beside it, has sometimes just swung aside by about 1 Å, with its bonds whole. A small v is a vacancy.", "notes_with_values_in_HSE06_unless_they_name_another_method": ["In this host HSE06 traps a hole with no defect, about 0.11 eV from its band's edge. So a defect binds one only by as much as its level is deeper than that.", "Some of these results are doubtful; see the notes after them."], "band_gap_eV": {"HSE06": 5.72, "DD-r²SCAN": 6.58, "HISS": 6.58, "r²SCAN": 4.59}, "level_above_valence_band_eV": {"HSE06": 3.15, "DD-r²SCAN": 3.67, "HISS": 3.84, "r²SCAN": 2.39}, "distance_between_the_minima_u½Å": {"HSE06": 2.51, "DD-r²SCAN": 2.55, "HISS": 2.56, "r²SCAN": 2.47}, "longest_move_of_an_atom_Å": {"HSE06": 0.14, "DD-r²SCAN": 0.14, "HISS": 0.14, "r²SCAN": 0.14}, "part_of_each_relaxation_energy_from_ions_beyond_the_cell_eV": 0.28, "states": [{"charge": 0, "net_spin_μB": 2, "structure_in_HSE06": "One C lies on a 3-fold site of O, with 1 Sn at 2.06 Å, 2 Hf at 2.25 to 2.34 Å and 5 O at 2.60 to 2.87 Å. One Sn lies on a 7-fold site of Hf, with 5 O at 2.04 to 2.18 Å and 1 C at 2.06 Å. Those two atoms are 2.06 Å apart.", "relaxation_energy_eV": {"HSE06": 1.03, "DD-r²SCAN": 1.07, "HISS": 1.11, "r²SCAN": 0.96}, "phonon_energy_meV": {"HSE06": 32, "DD-r²SCAN": 32, "HISS": 33, "r²SCAN": 31}, "Huang_Rhys_factor": {"HSE06": 27.0, "DD-r²SCAN": 28.0, "HISS": 29.0, "r²SCAN": 25.0}}, {"charge": -1, "net_spin_μB": 1, "structure_in_HSE06": "One C lies on a 3-fold site of O, with 1 Sn at 2.04 Å, 2 Hf at 2.13 to 2.19 Å and 2 O at 2.69 to 2.70 Å. One Sn lies on a 7-fold site of Hf, with 1 C at 2.04 Å and 5 O at 2.04 to 2.21 Å. Those two atoms are 2.04 Å apart.", "relaxation_energy_eV": {"HSE06": 1.07, "DD-r²SCAN": 1.11, "HISS": 1.15, "r²SCAN": 1.01}, "phonon_energy_meV": {"HSE06": 33, "DD-r²SCAN": 33, "HISS": 34, "r²SCAN": 32}, "Huang_Rhys_factor": {"HSE06": 27.0, "DD-r²SCAN": 28.0, "HISS": 29.0, "r²SCAN": 26.0}}], "electron_capture": {"reaction": "C_O–Sn_Hf(0) + e⁻ → C_O–Sn_Hf(-1)", "centre": "neutral", "energy_released_eV": {"HSE06": 2.57, "DD-r²SCAN": 2.91, "HISS": 2.73, "r²SCAN": 2.19}, "Marcus's_barrier_eV": {"HSE06": 0.55, "DD-r²SCAN": 0.76, "HISS": 0.57, "r²SCAN": 0.37}, "emitted_light_eV": {"HSE06": 1.5, "DD-r²SCAN": 1.8, "HISS": 1.59, "r²SCAN": 1.18}, "its_width_at_0_K_eV": {"HSE06": 0.52, "DD-r²SCAN": 0.53, "HISS": 0.54, "r²SCAN": 0.51}, "absorbed_light_that_frees_the_carrier_eV": {"HSE06": 3.59, "DD-r²SCAN": 3.98, "HISS": 3.84, "r²SCAN": 3.15}, "direct_multiphonon_cross_section_at_300_K_cm²": {"HSE06": 6.7e-22, "DD-r²SCAN": 9.1e-24, "HISS": 3.5e-22, "r²SCAN": 3.2e-20}, "its_range_among_the_hybrids_in_decades": 1.9, "in_HSE06": {"coupling_eV_per_u½Å": 0.0025, "coupling_taken_at": "C_O–Sn_Hf(-1)", "Sommerfeld_factor_at_300_K": 1.0, "coefficient_at_300_K_cm³_per_s": 6.3e-15, "cross_section_cm²": {"150 K": 8.9e-23, "450 K": 5e-21}, "its_activation_energy_near_300_K_eV": 0.11}}, "hole_capture": {"reaction": "C_O–Sn_Hf(-1) + h⁺ → C_O–Sn_Hf(0)", "centre": "attractive", "energy_released_eV": {"HSE06": 3.15, "DD-r²SCAN": 3.67, "HISS": 3.84, "r²SCAN": 2.39}, "Marcus's_barrier_eV": {"HSE06": 1.06, "DD-r²SCAN": 1.53, "HISS": 1.63, "r²SCAN": 0.5}, "emitted_light_eV": {"HSE06": 2.13, "DD-r²SCAN": 2.6, "HISS": 2.73, "r²SCAN": 1.43}, "its_width_at_0_K_eV": {"HSE06": 0.5, "DD-r²SCAN": 0.51, "HISS": 0.52, "r²SCAN": 0.49}, "absorbed_light_that_frees_the_carrier_eV": {"HSE06": 4.22, "DD-r²SCAN": 4.78, "HISS": 4.99, "r²SCAN": 3.4}, "doubts_on_the_cross_section": "In HSE06 the capture releases over three times its relaxation energy, where one vibration gives far too little, and other routes usually take over. An attractive centre often captures much faster through its hydrogen-like states.", "direct_multiphonon_cross_section_at_300_K_cm²": {"HSE06": "under 1e-24", "DD-r²SCAN": "under 1e-24", "HISS": "under 1e-24", "r²SCAN": 3.3e-20}, "in_HSE06": {"coupling_eV_per_u½Å": 0.0053, "coupling_taken_at": "C_O–Sn_Hf(0)", "Sommerfeld_factor_at_300_K": 15.0}}, "agreement_between_methods": {"the_level_lies": {"in the gap's upper half": "HSE06, DD-r²SCAN, HISS and r²SCAN"}, "the_lower_barrier_on_the_curves_is": {"the electron's": "HSE06, DD-r²SCAN, HISS and r²SCAN"}, "the_electron's_capture_is": {"inverted": "HSE06, DD-r²SCAN, HISS and r²SCAN"}, "the_hole's_capture_is": {"inverted": "HSE06, DD-r²SCAN, HISS and r²SCAN"}, "range_of_λ_among_the_hybrids_as_percent_of_its_mean": 7}, "atoms_in_HSE06": {"orbital_that_takes_the_carrier": "By Löwdin's projections at x = 0.5 and one k-point, which can make like atoms differ, it has 62% on C1 (mostly p), 11% on Hf2 (mostly d) and 8% on Hf1 (mostly d), and 1% on the half of the atoms that is furthest from the defect.", "bonds_and_near_distances_that_change_most_Å_from_0_to_-1": ["Hf2–C1 2.340 → 2.191", "Hf1–O9 2.122 → 2.240", "Hf1–C1 2.247 → 2.132", "Hf2–O10 2.088 → 2.185", "Hf1–O8 2.211 → 2.264", "Hf3–O6 2.089 → 2.040"], "columns": "atom | place at x = 0, in Å from the defect's middle | move to x = 1, in Å | moments at x = 0 and 1, in μB | Bader charges likewise", "nearest_atoms": ["C1 | 0.55 0.79 -0.38 | -0.03 0.09 -0.04 | 1.28 0.61 | -1.02 -1.40", "Sn1 | -0.55 -0.79 0.38 | 0.06 0.07 -0.03 | 0.09 0.06 | 2.42 2.34", "O1 | 1.18 -1.82 0.63 | 0.02 0.01 0.00 | 0.02 0.01 | -1.35 -1.36", "O2 | -1.64 -2.19 1.45 | 0.02 0.02 -0.03 | 0.00 0.00 | -1.39 -1.39", "O3 | -1.24 -2.04 -1.15 | 0.01 0.02 -0.02 | 0.00 0.00 | -1.39 -1.39", "O4 | 0.18 -0.03 2.27 | -0.03 -0.05 0.07 | 0.04 0.01 | -1.35 -1.36", "O5 | -2.13 0.47 1.20 | -0.01 0.02 0.01 | 0.01 0.01 | -1.40 -1.40", "Hf1 | 2.41 2.04 -0.22 | -0.08 -0.06 0.02 | 0.12 0.08 | 2.69 2.65", "Hf2 | -0.14 1.60 -2.46 | 0.01 -0.06 0.06 | 0.15 0.05 | 2.71 2.66", "O6 | -1.75 0.56 -1.56 | -0.14 0.01 -0.05 | 0.06 0.01 | -1.38 -1.39", "O7 | 1.61 2.65 -2.09 | 0.01 -0.01 -0.02 | 0.01 0.00 | -1.36 -1.36", "Hf3 | -2.34 -1.00 -2.81 | -0.01 0.01 -0.01 | 0.01 0.00 | 2.77 2.76", "O8 | 3.50 3.05 1.42 | -0.01 0.00 0.01 | 0.00 0.00 | -1.41 -1.41", "O9 | 3.94 3.13 -1.21 | 0.02 0.00 -0.01 | 0.01 0.00 | -1.40 -1.42", "O10 | -0.78 3.05 -3.82 | -0.02 0.01 0.00 | 0.01 0.00 | -1.40 -1.41"]}, "curves_in_HSE06": {"columns": "x | Q in u½Å | the cell's energy in eV above its own minimum, of C_O–Sn_Hf(0) | of C_O–Sn_Hf(-1). Brackets mark a point that the curve leaves out, as one charge's electrons are changing their state there or before it, and a dash one that wasn't obtained.", "points": ["-1.83 | -4.61 | 2.605 | –", "-1.35 | -3.40 | 1.404 | (4.049)", "-0.89 | -2.23 | 0.603 | 2.733", "-0.43 | -1.09 | 0.141 | 1.590", "0.00 | 0.00 | 0.000 | 0.783", "0.25 | 0.63 | 0.047 | 0.443", "0.50 | 1.26 | 0.187 | 0.198", "0.75 | 1.89 | 0.420 | 0.050", "1.00 | 2.51 | 0.745 | 0.000", "1.42 | 3.57 | 1.494 | 0.142", "1.86 | 4.68 | 2.549 | 0.604", "2.31 | 5.80 | 3.882 | 1.404", "2.77 | 6.96 | (5.511) | 2.603"]}, "host_crystal": {"primitive_cell_Å": ["5.1136 0.0000 -0.0068", "0.0000 5.1816 0.0000", "-0.8647 0.0000 5.2237"], "supercell_matrix": [[-1, 2, -1], [1, 2, 1], [2, -1, -1]], "nearest_image_Å": 12.4, "means_over_directions_in_r²SCAN": {"optical_permittivity": 4.55, "static_permittivity": 17.6, "mean_longitudinal_optical_phonon_meV": 83}, "masses_of_one_band_and_valley_in_HSE06": {"electron": {"density_of_states": 1.6, "harmonic_mean": 1.3}, "hole": {"density_of_states": 3.1, "harmonic_mean": 2.7}}}, "notes_on_the_results": {"notes_with_values_in_HSE06_unless_they_name_another_method": ["C_O–Sn_Hf(0) is never the lowest charge (a negative U), by at least 0.25 eV: +2 and -2 are equal at 3.03 eV from the valence band's edge, though their lowest states and its own aren't all on one kind of site.", "In the search for starts C_O–Sn_Hf(0) had another spin within 0.1 eV, so its spin is undecided.", "This C_O–Sn_Hf(-1) lies 0.37 eV above the lowest that was found at that charge, which lies on site 1 of O's 2 kinds (4 Hf at a mean 2.20 Å in the crystal). The level between the two charges' lowest states, which needs a change of site, is at 2.79 eV from the valence band's edge.", "C_O–Sn_Hf(-1) is never the lowest charge (a negative U), by at least 0.01 eV: +2 and -2 are equal at 3.03 eV from the valence band's edge, though their lowest states and its own aren't all on one kind of site."]}, "run_times": ["HSE06 relaxation and search for lower electronic states in our DFT code, 4 runs (144 atoms): 35 to 41 s each on one H100.", "HSE06 in our DFT code: both charges' relaxations, the points of both curves, and the searches for lower electronic states (144 atoms): 327 s on one H100.", "HSE06 relaxation of the perfect supercell, and band edges in the primitive cell, in our DFT code (144 atoms): 19 s on one H200.", "HSE06 electron–phonon couplings with the band edges in our DFT code (144 atoms): 213 s on one H100.", "DD-r²SCAN in our DFT code: both charges' relaxations, the points of both curves, and the searches for lower electronic states (144 atoms): 405 s on one H100.", "DD-r²SCAN relaxation of the perfect supercell, and band edges in the primitive cell, in our DFT code (144 atoms): 17 s on one H200.", "HISS in our DFT code: both charges' relaxations, the points of both curves, and the searches for lower electronic states (144 atoms): 412 s on one H100.", "HISS relaxation of the perfect supercell, and band edges in the primitive cell, in our DFT code (144 atoms): 49 s on one H200.", "r²SCAN in our DFT code: both charges' relaxations, the points of both curves, and the searches for lower electronic states (144 atoms): 2,132 s on 32 vCPUs (AMD EPYC 9755).", "r²SCAN relaxation of the perfect supercell, and band edges in the primitive cell, in our DFT code (144 atoms): 20 s on 32 vCPUs (AMD EPYC)."]}